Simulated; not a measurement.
{"formula": "C5H11MnNO6", "space_group": "Cc", "property": "electric field gradients and quadrupole couplings", "method": {"name": "r²SCAN+U+rVV10 (U = 1.7 eV on Mn)", "program": "dft", "known_error": "In our tests on 74 crystals, none a known magnet or with a U, 83 quadrupole couplings lay typically 10% from the measured ones, but small ones can be far off, and in four salts with nearly degenerate d orbitals Fe's Mössbauer splittings were mostly 1.6 to 3 times too large."}, "notes": ["The gradients are for atoms at rest. Vzz is the tensor's principal value of largest size. A coupling is the size of eQVzz/h, for the isotope's tabulated quadrupole moment Q (Stone, IAEA, INDC(NDS)-0833, 2021). A site's number counts its element's sites in the structure's order.", "The gradients are those of the magnetic state, whose order, uneven filling of the orbitals or slight distortion can give a site a gradient or an asymmetry that the structure's symmetry forbids. Where it makes a site's atoms differ, the largest is given. An NQR line leaves out the hyperfine field of that order, which would split it.", "Our tests had no ²H, and no ¹⁴N in a molecule. Where water or a CH₃, NH₃ or NH₄ group turns, a measured coupling is an average, and can be far smaller.", "The remaining notes are on the crystal's structure and ground state.", "In our tests on oxides of divalent Mn or Ni, the gap in r²SCAN with a U was mostly too narrow, by up to 1.8 eV.", "r²SCAN+U+rVV10 can choose the wrong magnetic order, or give one to a crystal that really has none."], "caution": "Some of these results are doubtful; see the notes after them.", "structure": {"cell": {"a": 14.338, "b": 8.313, "c": 8.728, "beta": 121.8}, "sites": [["N", "4a", 0.0039, 0.1976, 0.0073], ["H", "4a", 0.0116, 0.3926, 0.8612], ["H", "4a", 0.0631, 0.2072, 0.8339], ["H", "4a", 0.0535, 0.336, 0.5186], ["H", "4a", 0.114, 0.3622, 0.199], ["H", "4a", 0.1129, 0.1676, 0.2863], ["H", "4a", 0.1766, 0.1968, 0.1595], ["H", "4a", 0.2701, 0.0425, 1.0295], ["H", "4a", 0.2964, 0.4369, 0.4468], ["H", "4a", 0.4179, 0.2626, 0.2275], ["H", "4a", 0.4418, 0.2531, 0.5212], ["H", "4a", 0.4914, 0.4265, 0.49], ["Mn", "4a", 0.3025, 0.2514, 0.7679], ["C", "4a", 0.0544, 0.2031, 0.5201], ["C", "4a", 0.1094, 0.2331, 0.1755], ["C", "4a", 0.2655, 0.4752, 0.005], ["C", "4a", 0.3298, 0.0281, 0.514], ["C", "4a", 0.4984, 0.2368, 0.3451], ["O", "4a", 0.1448, 0.1317, 0.6037], ["O", "4a", 0.2515, 0.3331, 0.948], ["O", "4a", 0.2467, 0.4752, 0.622], ["O", "4a", 0.3572, 0.1644, 0.5899], ["O", "4a", 0.3663, 0.03, 0.9237], ["O", "4a", 0.4629, 0.3682, 0.9358]], "relaxed_in": "r²SCAN+U+rVV10 (U = 1.7 eV on Mn)", "starting_structure": "a measured one from the Crystallography Open Database"}, "values": {"sites": {"N": {"Vzz_1e21_V_per_m2": 2.76, "asymmetry": 0.99, "isotope": "14N", "quadrupole_coupling_size_MHz": 1.36, "highest_NQR_line_MHz": 1.36}, "H1": {"Vzz_1e21_V_per_m2": 2.78, "asymmetry": 0.09, "isotope": "2H", "quadrupole_coupling_size_MHz": 0.192, "highest_NQR_line_MHz": 0.148}, "H2": {"Vzz_1e21_V_per_m2": 2.74, "asymmetry": 0.1, "isotope": "2H", "quadrupole_coupling_size_MHz": 0.19, "highest_NQR_line_MHz": 0.147}, "H3": {"Vzz_1e21_V_per_m2": 2.5, "asymmetry": 0.03, "isotope": "2H", "quadrupole_coupling_size_MHz": 0.173, "highest_NQR_line_MHz": 0.131}, "H4": {"Vzz_1e21_V_per_m2": 2.77, "asymmetry": 0.1, "isotope": "2H", "quadrupole_coupling_size_MHz": 0.192, "highest_NQR_line_MHz": 0.148}, "H5": {"Vzz_1e21_V_per_m2": 2.77, "asymmetry": 0.07, "isotope": "2H", "quadrupole_coupling_size_MHz": 0.192, "highest_NQR_line_MHz": 0.147}, "H6": {"Vzz_1e21_V_per_m2": 2.76, "asymmetry": 0.1, "isotope": "2H", "quadrupole_coupling_size_MHz": 0.191, "highest_NQR_line_MHz": 0.148}, "H7": {"Vzz_1e21_V_per_m2": 2.5, "asymmetry": 0.04, "isotope": "2H", "quadrupole_coupling_size_MHz": 0.173, "highest_NQR_line_MHz": 0.131}, "H8": {"Vzz_1e21_V_per_m2": 2.5, "asymmetry": 0.03, "isotope": "2H", "quadrupole_coupling_size_MHz": 0.173, "highest_NQR_line_MHz": 0.131}, "H9": {"Vzz_1e21_V_per_m2": 2.71, "asymmetry": 0.07, "isotope": "2H", "quadrupole_coupling_size_MHz": 0.187, "highest_NQR_line_MHz": 0.144}, "H10": {"Vzz_1e21_V_per_m2": 2.31, "asymmetry": 0.03, "isotope": "2H", "quadrupole_coupling_size_MHz": 0.16, "highest_NQR_line_MHz": 0.121}, "H11": {"Vzz_1e21_V_per_m2": 2.28, "asymmetry": 0.04, "isotope": "2H", "quadrupole_coupling_size_MHz": 0.158, "highest_NQR_line_MHz": 0.12}, "Mn": {"Vzz_1e21_V_per_m2": 0.64, "asymmetry": 0.99, "isotope": "55Mn", "quadrupole_coupling_size_MHz": 5.14, "highest_NQR_line_MHz": 1.36}, "C1": {"Vzz_1e21_V_per_m2": 4.19, "asymmetry": 0.44}, "C2": {"Vzz_1e21_V_per_m2": 3.72, "asymmetry": 0.05}, "C3": {"Vzz_1e21_V_per_m2": 4.06, "asymmetry": 0.38}, "C4": {"Vzz_1e21_V_per_m2": 4.25, "asymmetry": 0.47}, "C5": {"Vzz_1e21_V_per_m2": 3.79, "asymmetry": 0.05}, "O1": {"Vzz_1e21_V_per_m2": -12.3, "asymmetry": 0.48, "isotope": "17O", "quadrupole_coupling_size_MHz": 7.63, "highest_NQR_line_MHz": 2.2}, "O2": {"Vzz_1e21_V_per_m2": -12.2, "asymmetry": 0.53, "isotope": "17O", "quadrupole_coupling_size_MHz": 7.55, "highest_NQR_line_MHz": 2.16}, "O3": {"Vzz_1e21_V_per_m2": -12.6, "asymmetry": 0.49, "isotope": "17O", "quadrupole_coupling_size_MHz": 7.81, "highest_NQR_line_MHz": 2.24}, "O4": {"Vzz_1e21_V_per_m2": -10.7, "asymmetry": 0.74, "isotope": "17O", "quadrupole_coupling_size_MHz": 6.6, "highest_NQR_line_MHz": 1.82}, "O5": {"Vzz_1e21_V_per_m2": -12.2, "asymmetry": 0.48, "isotope": "17O", "quadrupole_coupling_size_MHz": 7.56, "highest_NQR_line_MHz": 2.18}, "O6": {"Vzz_1e21_V_per_m2": -10.9, "asymmetry": 0.7, "isotope": "17O", "quadrupole_coupling_size_MHz": 6.73, "highest_NQR_line_MHz": 1.87}}}, "ground_state": {"method": "r²SCAN+U+rVV10", "program": "dft", "energy_above_hull_meV_per_atom": 120, "magnetic_order": "antiferromagnetic"}, "notes_on_the_results": {"notes": ["By Löwdin's projections, Mn's d orbitals hold 5.20 electrons, and dxy + dx²−y² − (dxz + dyz)/2 − dz² is +0.01, with z along the axis of Vzz. These counts move charge from anions to cations, so they compare only between sites with like neighbours, and to about 0.03 electron. A positive imbalance makes Vzz more positive, but uneven p orbitals, which aren't counted, often outweigh it.", "Where the asymmetry is near 1, Vzz's sign and axis say little.", "The remaining notes are on the crystal's structure and ground state.", "In rougher runs, whose k-points may differ, another magnetic order has nearly the lowest one's energy, and a gap in r²SCAN+U+rVV10 that is about 0.4 eV narrower."]}, "run_times": {"this_property": ["r²SCAN+U+rVV10 single point with electric field gradients (48 atoms, 96 k-points, spin-polarised): 1.8 min on 16 vCPUs (AMD EPYC).", "r²SCAN+U+rVV10 single point (48 atoms, 96 k-points, spin-polarised): 2.4 min on 16 vCPUs (AMD EPYC).", "Together these used 67 vCPU-minutes."]}}